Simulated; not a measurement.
{"formula": "Y8NiZn2", "space_group": "C2/m", "property": "magnetic ground state among collinear orders", "method": {"name": "r²SCAN", "program": "dft", "known_error": "On metals of V to Ni other than oxides and halides in our tests, it told rightly whether a magnet has a net moment or is an antiferromagnet in 82 of 96, made strong magnets' net moments 14% too large on average, and gave moments to 13 of 22 that have no magnetic order. Its competing phases and elements may have used any of our builds. Put on one zero, their energies agreed within 0.13 meV per atom in nine of ten, but about one magnetic run in fifty ended in another state."}, "notes": ["The moments are spins alone, and a site's is that within a sphere whose radius is about 0.4 of its atom's shortest bond.", "A label such as Y1 counts that element's sites, in the structure's order.", "Plain r²SCAN's moments in the antiferromagnetic metals that we tested were about right where the measured ones are large, but 1 to 2 μB too high where those are about 2 μB or less. Plain r²SCAN also gives moments, small or large, to many metals that have no magnetic order."], "caution": "Some of these results are doubtful; see the notes after them.", "structure": {"cell": {"a": 17.726, "b": 5.118, "c": 6.736, "beta": 106.8}, "sites": [["Y", "4i", 0.0886, 0, 0.4396], ["Y", "4i", 0.1612, 0, 0.9718], ["Y", "4i", 0.2991, 0, 0.6775], ["Y", "4i", 0.4718, 0, 0.2085], ["Ni", "2a", 0, 0, 0], ["Zn", "4i", 0.3152, 0, 0.2713]], "relaxed_in": "r²SCAN", "starting_structure": "a calculated one from the Alexandria database"}, "values": {"magnetic_order": "antiferromagnetic", "kind_of_order_is_decided_in_this_method": true, "net_moment_μB_per_formula_unit": 0.0, "site_moments_μB": {"Y1": [0.15, -0.15], "Y3": [0.08, -0.08], "Y4": [0.04, -0.04], "Ni": [0.6, -0.6]}, "list_of_orders": [{"order": "the ground state's order (spins opposed in none of the Ni–Ni pairs at 5.12 Å, none at 6.72 Å and all at 9.18 Å)", "energy_meV_per_magnetic_atom": -29}, {"order": "parallel spins", "energy_meV_per_magnetic_atom": 0}, {"order": "spins opposed in none of the Ni–Ni pairs at 5.12 Å, all at 6.72 Å and none at 9.18 Å", "energy_meV_per_magnetic_atom": 23}, {"order": "spins opposed in none of the Ni–Ni pairs at 5.12 Å, all at 6.72 Å and all at 9.18 Å", "energy_meV_per_magnetic_atom": 29}, {"order": "spins opposed in all of the Ni–Ni pairs at 5.12 Å, none at 6.72 Å and half at 9.18 Å", "energy_meV_per_magnetic_atom": 31}]}, "ground_state": {"method": "r²SCAN", "program": "dft", "energy_above_hull_meV_per_atom": 61}, "notes_on_the_results": {"notes": ["By their coarse meshes of k-points, the list's energies can be several meV off.", "Spins are parallel out to 8.46 Å, and opposed in all of the Ni–Ni pairs at 9.23 Å and in all at 9.80 Å. The spins form alternating (100) layers, 8.5 Å apart.", "This is the lowest state found from seven collinear starts. The list's distances and energies, per Ni, are from rougher runs with fewer k-points, on the structure relaxed from parallel spins. With the two compared states relaxed and with the full k-points, this state lies 35 meV per Ni below parallel spins. The list leaves out further states, from +33 up."]}}